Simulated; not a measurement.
{"material": "amorphous Y₀.₇Ga₀.₃O₁.₅ on Ge", "family": "amorphous insulators on silicon, germanium and other cubic channels", "design": {"channel": "Ge", "host": "Y", "guest": "Ga", "share": 0.3, "nitrogen": 0}, "what": "one cell of amorphous Y₀.₇Ga₀.₃O₁.₅", "formula": "Ga12Y28O60", "method": "Quenched from the melt with the learned potential PET-MAD, which also gave the vibrations, and relaxed with its cell in r²SCAN (our DFT code). The gap with vibrations is from one snapshot, so its difference from the gap at rest is noisy. A gap is at Γ. It passes over one filled level for every 20 anions, and up to as many empty ones that are spread over fewer than ten atoms. The optical permittivity is from r²SCAN in VASP.", "check_against_measurements": {"summary": "This method failed its check, against internal photoemission from one group on 12 channels and photoemission from seven groups on silicon. Between channels, a change in the insulator's conduction edge over the channel's valence edge was 0.68 eV off (root mean square), where 0.5 was allowed and predicting no change gives 0.70. A change of insulator was 0.69 eV off for electrons, against 0.64, and 0.87 for holes, against 0.92. Without silica, both were about twice as far off as predicting no change. Against internal photoemission, the conduction edges of insulators other than silica lay 0.5 eV too low on silicon, on average, and 0.5 eV too high on germanium. Barriers for holes were 0.7 eV too high on average, and Al₂O₃'s and HfO₂'s on silicon 0.9 to 2.3 eV too high. Nine of the alloy channels weren't compared, SiGe among them. The channel's gap, which the barrier for electrons subtracts, is unchecked, as are the density, the permittivity and the bonds.", "properties": {}}, "caveats": ["By our own rule, a cell is partly crystallised if its cations' strongest Bragg peak is over half a perfect crystal's. Glassy ones have 0.15 to 0.4 of it, and some lie between.", "The hybrid's gaps of these glasses can miss those of real films by about 2 eV either way. Silica's is 9.9 eV against a measured 8.9 (Afanas'ev and Stesmans, 2000)."], "quench_ps": 14.4, "partly_crystallised": false, "density_g_cm3": 4.746, "optical_permittivity_zz": 3.546, "gap_ev": {"r2scan": 3.604, "hse06": 4.638, "dielectric_dependent_pbe0": 5.664, "dielectric_dependent_pbe0_with_vibrations": 5.406}, "cations": {"Ga": {"anions_around": 4.167, "median_bond_angstrom": 1.869}, "Y": {"anions_around": 5.964, "median_bond_angstrom": 2.272}}, "largest_force_left_ev_angstrom": 0.047, "structure_from_learned_potential": {"lattice_angstrom": [[11.488, 0.0, 0.0], [0.0, 11.488, 0.0], [0.0, 0.0, 11.488]], "sites_fractional": [["O", 0.1928, 0.1761, 0.2669], ["Ga", 0.1921, 0.9445, 0.5784], ["Y", 0.2391, 0.9435, 0.8683], ["O", 0.8425, 0.9174, 0.7493], ["Ga", 0.8479, 0.0952, 0.0727], ["O", 0.254, 0.9199, 0.4302], ["Y", 0.5194, 0.1666, 0.9316], ["Ga", 0.5597, 0.0671, 0.2301], ["O", 0.7809, 0.8369, 0.4845], ["Y", 0.2858, 0.4105, 0.0664], ["Y", 0.2566, 0.2177, 0.6927], ["O", 0.882, 0.1857, 0.6514], ["O", 0.9899, 0.3728, 0.0479], ["O", 0.6235, 0.9395, 0.3051], ["O", 0.8366, 0.1632, 0.9259], ["Y", 0.0196, 0.8828, 0.0752], ["O", 0.031, 0.6516, 0.4271], ["O", 0.7817, 0.5239, 0.0888], ["Y", 0.2909, 0.1136, 0.4041], ["O", 0.7694, 0.7038, 0.2299], ["O", 0.3079, 0.9384, 0.6867], ["Y", 0.5489, 0.2286, 0.6039], ["O", 0.1508, 0.5388, 0.9593], ["O", 0.0026, 0.891, 0.2748], ["O", 0.3866, 0.5056, 0.926], ["O", 0.5637, 0.735, 0.6925], ["O", 0.6613, 0.2574, 0.7597], ["O", 0.9127, 0.6947, 0.735], ["O", 0.4157, 0.4977, 0.6783], ["Y", 0.7706, 0.2449, 0.3467], ["Y", 0.0426, 0.2245, 0.9173], ["Y", 0.4321, 0.8502, 0.3361], ["O", 0.9018, 0.3962, 0.8324], ["O", 0.4165, 0.2447, 0.0707], ["O", 0.612, 0.3436, 0.9816], ["O", 0.1837, 0.2561, 0.0391], ["Y", 0.1364, 0.7796, 0.3446], ["O", 0.2101, 0.9354, 0.0675], ["Y", 0.5545, 0.3474, 0.1641], ["Y", 0.9637, 0.1017, 0.5114], ["O", 0.9487, 0.4887, 0.6039], ["O", 0.3156, 0.7599, 0.9298], ["O", 0.0128, 0.1031, 0.0731], ["Y", 0.0304, 0.5285, 0.7818], ["Ga", 0.7959, 0.5454, 0.2629], ["O", 0.6158, 0.9439, 0.8281], ["Y", 0.7617, 0.0854, 0.7638], ["Y", 0.7265, 0.7722, 0.7928], ["Ga", 0.984, 0.8447, 0.7466], ["O", 0.7973, 0.0628, 0.412], ["Y", 0.8855, 0.6839, 0.5369], ["Y", 0.5461, 0.8893, 0.0078], ["O", 0.1676, 0.1173, 0.8237], ["Y", 0.0407, 0.2698, 0.1994], ["O", 0.6037, 0.0589, 0.076], ["O", 0.2207, 0.4673, 0.4971], ["Y", 0.8074, 0.3594, 0.9967], ["Y", 0.5243, 0.4233, 0.8255], ["O", 0.1682, 0.3804, 0.7295], ["O", 0.5874, 0.2073, 0.2957], ["O", 0.4324, 0.8123, 0.1432], ["O", 0.0462, 0.8826, 0.599], ["Y", 0.8152, 0.8816, 0.2891], ["Ga", 0.2749, 0.6125, 0.8813], ["O", 0.4031, 0.0161, 0.945], ["O", 0.4021, 0.0365, 0.2619], ["Ga", 0.6494, 0.4756, 0.4389], ["O", 0.3153, 0.7025, 0.3474], ["Y", 0.3316, 0.5223, 0.3499], ["Ga", 0.2581, 0.4935, 0.6493], ["Y", 0.2818, 0.1089, 0.1104], ["Ga", 0.2848, 0.7895, 0.0877], ["Ga", 0.5354, 0.5932, 0.6251], ["Y", 0.0366, 0.4568, 0.4344], ["O", 0.2039, 0.6201, 0.7343], ["O", 0.4317, 0.2518, 0.7754], ["O", 0.1727, 0.454, 0.23], ["O", 0.966, 0.2601, 0.3987], ["Ga", 0.7836, 0.6845, 0.0682], ["O", 0.7786, 0.5673, 0.436], ["O", 0.8275, 0.942, 0.1037], ["Y", 0.8053, 0.3699, 0.6701], ["O", 0.8212, 0.2292, 0.163], ["O", 0.1558, 0.104, 0.5526], ["O", 0.5145, 0.5521, 0.4683], ["O", 0.6267, 0.0548, 0.6057], ["Ga", 0.6701, 0.9573, 0.4743], ["O", 0.9388, 0.4731, 0.2686], ["O", 0.377, 0.2132, 0.5364], ["O", 0.6823, 0.4271, 0.2875], ["O", 0.6831, 0.334, 0.5104], ["Y", 0.0369, 0.5569, 0.115], ["O", 0.4186, 0.461, 0.1986], ["O", 0.5207, 0.8854, 0.4971], ["Y", 0.4956, 0.9126, 0.676], ["O", 0.937, 0.7084, 0.037], ["O", 0.6754, 0.7439, 0.9694], ["O", 0.1541, 0.724, 0.1552], ["O", 0.0645, 0.8709, 0.8772], ["O", 0.6554, 0.51, 0.7018]]}, "structure_after_r2scan": {"lattice_angstrom": [[11.499, -0.063, -0.198], [-0.063, 11.075, -0.026], [-0.198, -0.026, 11.78]], "sites_fractional": [["O", 0.2019, 0.1831, 0.2702], ["Ga", 0.1801, 0.937, 0.5863], ["Y", 0.2271, 0.9463, 0.8719], ["O", 0.8139, 0.8987, 0.754], ["Ga", 0.8353, 0.0979, 0.0777], ["O", 0.2438, 0.9052, 0.4464], ["Y", 0.5158, 0.1566, 0.9315], ["Ga", 0.5531, 0.0606, 0.233], ["O", 0.7824, 0.8345, 0.4844], ["Y", 0.2993, 0.4085, 0.0564], ["Y", 0.2596, 0.2061, 0.6932], ["O", 0.8796, 0.1816, 0.6558], ["O", 0.9868, 0.3712, 0.0467], ["O", 0.6223, 0.9339, 0.3122], ["O", 0.8286, 0.1576, 0.9286], ["Y", 0.0114, 0.8861, 0.0828], ["O", 0.0443, 0.6614, 0.4432], ["O", 0.7621, 0.5141, 0.0911], ["Y", 0.2845, 0.1012, 0.4087], ["O", 0.7669, 0.7032, 0.2267], ["O", 0.2989, 0.9493, 0.6946], ["Y", 0.5491, 0.2386, 0.5999], ["O", 0.16, 0.5405, 0.9477], ["O", 0.0012, 0.889, 0.2775], ["O", 0.3969, 0.5048, 0.9148], ["O", 0.5489, 0.7427, 0.7086], ["O", 0.6675, 0.2744, 0.7504], ["O", 0.9199, 0.6854, 0.7432], ["O", 0.4319, 0.4834, 0.6562], ["Y", 0.7666, 0.2474, 0.3433], ["Y", 0.0372, 0.2169, 0.9251], ["Y", 0.4438, 0.8322, 0.3379], ["O", 0.9154, 0.3916, 0.8306], ["O", 0.4218, 0.2484, 0.0723], ["O", 0.6115, 0.339, 0.9707], ["O", 0.1841, 0.2515, 0.0416], ["Y", 0.1404, 0.7745, 0.3393], ["O", 0.2009, 0.939, 0.0693], ["Y", 0.5715, 0.3567, 0.1539], ["Y", 0.9579, 0.105, 0.5156], ["O", 0.9592, 0.4893, 0.607], ["O", 0.3195, 0.7656, 0.9339], ["O", 0.0005, 0.1066, 0.085], ["Y", 0.0477, 0.5224, 0.7758], ["Ga", 0.8078, 0.5437, 0.2585], ["O", 0.5862, 0.9893, 0.8345], ["Y", 0.7518, 0.084, 0.7648], ["Y", 0.7254, 0.7271, 0.793], ["Ga", 0.9662, 0.8493, 0.7615], ["O", 0.7946, 0.0644, 0.4132], ["Y", 0.9033, 0.698, 0.5467], ["Y", 0.5264, 0.8776, 0.9984], ["O", 0.1584, 0.1219, 0.822], ["Y", 0.0507, 0.276, 0.2], ["O", 0.5883, 0.0437, 0.0831], ["O", 0.2221, 0.4641, 0.4868], ["Y", 0.8059, 0.3585, 0.9847], ["Y", 0.5321, 0.4221, 0.8186], ["O", 0.1819, 0.3805, 0.7153], ["O", 0.5838, 0.2103, 0.2892], ["O", 0.4299, 0.8104, 0.1447], ["O", 0.0312, 0.8836, 0.6183], ["Y", 0.8141, 0.8829, 0.2936], ["Ga", 0.2859, 0.6145, 0.8736], ["O", 0.3835, 0.0185, 0.9576], ["O", 0.398, 0.0243, 0.2742], ["Ga", 0.6695, 0.4932, 0.4398], ["O", 0.3154, 0.6907, 0.3379], ["Y", 0.326, 0.5046, 0.3328], ["Ga", 0.2697, 0.4928, 0.6351], ["Y", 0.2919, 0.1088, 0.118], ["Ga", 0.2809, 0.7926, 0.0886], ["Ga", 0.5411, 0.6035, 0.6224], ["Y", 0.0293, 0.4618, 0.4399], ["O", 0.224, 0.6234, 0.7254], ["O", 0.4376, 0.246, 0.7726], ["O", 0.1841, 0.4511, 0.209], ["O", 0.9615, 0.2644, 0.3983], ["Ga", 0.7729, 0.6821, 0.0697], ["O", 0.8146, 0.5633, 0.4322], ["O", 0.8205, 0.9399, 0.1128], ["Y", 0.8145, 0.3709, 0.6684], ["O", 0.7981, 0.2377, 0.1576], ["O", 0.1489, 0.1012, 0.5512], ["O", 0.5423, 0.5819, 0.468], ["O", 0.6295, 0.06, 0.6026], ["Ga", 0.6686, 0.9546, 0.4774], ["O", 0.9567, 0.4848, 0.2591], ["O", 0.3782, 0.1954, 0.5407], ["O", 0.6872, 0.4347, 0.2937], ["O", 0.6875, 0.3434, 0.5108], ["Y", 0.0451, 0.5573, 0.1004], ["O", 0.4295, 0.4666, 0.1904], ["O", 0.5198, 0.8805, 0.5024], ["Y", 0.4887, 0.925, 0.6747], ["O", 0.926, 0.7033, 0.0368], ["O", 0.6667, 0.7383, 0.9637], ["O", 0.151, 0.7246, 0.1505], ["O", 0.0462, 0.8863, 0.8891], ["O", 0.6716, 0.5383, 0.7117]]}, "run_times": ["r²SCAN and HSE06 on the channel's crystal in our DFT code (8 atoms): 44 s on 16 vCPUs (Intel Xeon).", "melt, quench and vibrations of the glass with PET-MAD, 6 runs (100 atoms): 1,458 to 2,044 s each on 4 vCPUs (AMD EPYC).", "r²SCAN relaxation of the glass in our DFT code, 6 runs (100 atoms): 153 to 437 s each on 16 vCPUs (AMD EPYC, Intel Xeon).", "levels of the glass in our DFT code, once with HSE06 and twice with dielectric-dependent PBE0, 6 runs (100 atoms): 248 to 917 s each on 16 vCPUs (AMD EPYC, Intel Xeon).", "melt and quench of the insulator on the channel with PET-MAD, 10 runs (229 atoms): 571 to 1,191 s each on 16 vCPUs (AMD EPYC, Intel Xeon).", "r²SCAN relaxation of the stack in our DFT code, 10 runs (229 atoms): 255 to 550 s each on 16 vCPUs (AMD EPYC, Intel Xeon)."]}